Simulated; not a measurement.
{"formula": "SrCaSeS", "space_group": "R3m", "property": "surface energy and band edges", "of": {"face": "(1 0 -1 7)", "terminations": ["half a plane of Ca, with S at 0.46 Å beneath it as cut", "half a plane of Ca, with Se at 0.54 Å beneath it as cut"]}, "method": {"name": "r²SCAN+rVV10 on a slab, with HSE06 for the band edges that are marked so", "program": "dft", "known_error": "In our tests on ten faces, ionisation energies were on average 0.4 eV off in HSE06 and 0.8 in r²SCAN, and up to 1.1 and 1.7 too low (MgO), and seven faces' affinities 0.3 and 0.4 eV off on average, and up to 0.9 and 1.2; the surface energy is untested."}, "notes": ["The band edges are the crystal's own, and leave out the face's states in the gap, which either side may hold.", "The cut leaves half of one plane on each side, and a face that ends in a whole plane can have very different values.", "The cut breaks 5.4 Ca–S (2.90 Å), 5.4 Ca–Se (2.96 Å), 2.2 Sr–S (3.00 Å) and 2.2 Sr–Se (3.07 Å) bonds per nm², for the two new faces together.", "The slab's two sides differ, so its energy and stress are their means, and any pair of numbers is in the order of the terminations.", "The slab is bare and stoichiometric. A learned potential (PET-OMat) chose its cut and starting positions, from which r²SCAN+rVV10 relaxed it, with its middle held. A reconstruction may have been missed.", "The remaining notes are on the crystal's structure and ground state.", "The gap in r²SCAN+rVV10 is typically 20 to 30% too narrow, by our tests."], "values": {"mean_surface_energy_J_per_m2": 0.84, "ionisation_energy_eV": [4.51, 4.67], "electron_affinity_eV": [1.95, 2.11], "ionisation_energy_hse06_eV": [4.79, 4.94], "electron_affinity_hse06_eV": [1.69, 1.85], "filled_surface_states_above_valence_top_eV": 0.23, "mean_tensile_surface_stress_averaged_over_directions_N_per_m": 0.1, "outer_atoms_move_out_from_slab_middle_A": [{"Ca": -0.23}, {"Ca": -0.18}]}, "structure": {"cell": {"a": 4.212, "c": 20.676}, "sites": [["Sr", "3a", 0, 0, 0], ["Ca", "3a", 0, 0, 0.4944], ["Se", "3a", 0, 0, 0.2425], ["S", "3a", 0, 0, 0.7513]], "relaxed_in": "r²SCAN+rVV10", "starting_structure": "a calculated one from the Alexandria database", "slab": {"atoms": 80, "thickness_A": 23.0, "surface_cell": {"a": 8.42, "b": 11.15, "gamma": 100.9}}}, "ground_state": {"method": "r²SCAN+rVV10", "program": "dft", "energy_above_hull_meV_per_atom": 30, "magnetic_order": "none"}, "notes_on_the_results": {"notes": ["Another cut of this face gives 0.85 J/m², as the mean of its two sides."]}, "run_times": {"this_property": ["The learned potential PET-OMat, first guess at the structure, which DFT may not use (4 atoms): 9 s on 4 vCPUs (Intel Xeon).", "The learned potential PET-OMat, screening and relaxations of candidate slabs, 3 runs (at most 128 atoms): from 24 s (1 face) to 92 s (13 faces) on 16 vCPUs (AMD EPYC), summing to 2.5 min.", "r²SCAN+rVV10 single point, 14 runs (cell with vacuum): from 15 s (28 atoms, 15 k-points) to 63 s (80 atoms, 6 k-points) on 16 vCPUs (AMD EPYC), summing to 7.4 min.", "r²SCAN+rVV10 single point, 5 runs: from 5 s (4 atoms, 114 k-points) to 20 s (20 atoms, 15 k-points, cell with vacuum) on 4 vCPUs (AMD EPYC), summing to 49 s.", "r²SCAN+rVV10 relaxation in a fixed cell, 8 runs (cell with vacuum): from 14 s (20 atoms, 8 k-points, 4 steps) to 86 s (80 atoms, 4 k-points, 5 steps) on 16 vCPUs, summing to 5.6 min.", "r²SCAN+rVV10 single point with band energies, 4 runs (cell with vacuum): from 35 s (28 atoms, 15 k-points, bands at 26 k-points) to 3.9 min (80 atoms, 6 k-points, bands at 17 k-points) on 16 vCPUs (AMD EPYC), summing to 9.2 min.", "r²SCAN+rVV10 single point with band energies, 2 runs (4 atoms, bands at 1 k-point): 3 s (108 k-points) and 3 s (64 k-points) on 4 vCPUs (AMD EPYC).", "HSE06 single point, 5 runs: from 14 s (4 atoms, 108 k-points) to 2.5 min (56 atoms, 4 k-points, cell with vacuum) on 16 vCPUs (AMD EPYC), summing to 6.7 min.", "Together these used 8.5 vCPU-hours.", "These runs were for 4 cuts of its faces together."]}}